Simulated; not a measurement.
{"formula": "Np2CmO6", "space_group": "C2", "property": "magnetic ground state among collinear orders", "method": {"name": "r²SCAN+U (U = 1 eV on Np)", "program": "dft", "known_error": "Our tests don't give its error for the magnetic order of a compound of Np or Pu, and it can choose the wrong order, or give one to a crystal that really has none."}, "notes": ["The moments are spins alone, and a site's is that within a sphere whose radius is about 0.4 of its atom's shortest bond.", "A label such as Np1 counts that element's sites, in the structure's order.", "The values with spin–orbit coupling rest on a further run, with no atom moved and the spins started along c. All the others leave it out. A small change in an actinide's spin doesn't show that the coupling matters little.", "Nearly all the compounds of Cm from which the hull is built are copies of like elements' compounds, so a missing competing phase is likelier than usual.", "The moments on neptunium are the spins alone, without the orbital moment, which opposes the spin and is usually as large or larger. The real moments on neptunium, and their order, may be quite different, or they may vanish.", "The ground state's two gaps alone don't show whether spin–orbit coupling has inverted the bands.", "With spin–orbit coupling a gap in r²SCAN+U is usually too narrow, unless the bands are inverted, so it needn't be nearer the real one than the gap without.", "With a U, an order of the f orbitals can distort a crystal far more than it really does."], "caution": "Some of these results are doubtful; see the notes after them.", "structure": {"cell": {"a": 19.46, "b": 3.926, "c": 6.758, "beta": 110.25}, "sites": [["Np", "4c", 0.0824, 0, 0.4185], ["Np", "4c", 0.0832, 0.4978, 0.9115], ["Cm", "4c", 0.2499, 0, 0.2586], ["O", "4c", 0.033, 0.5035, 0.2021], ["O", "4c", 0.0452, 0.9941, 0.7115], ["O", "4c", 0.1141, 0.0149, 0.117], ["O", "4c", 0.116, 0.4913, 0.6129], ["O", "4c", 0.1961, 0.5085, 0.0246], ["O", "4c", 0.2048, 0.9955, 0.5441]], "relaxed_in": "r²SCAN+U (U = 1 eV on Np)", "starting_structure": "a guess, made by putting other elements into another crystal's structure, with its cell estimated from like compounds, by learned potentials and a fit to DFT's volumes"}, "values": {"magnetic_order": "ferromagnetic", "kind_of_order_is_decided_in_this_method": true, "net_moment_μB_per_formula_unit": 12.0, "magnetisation_T": 1.15, "site_moments_μB": {"Np1": 2.59, "Np2": 1.9, "Cm": 6.38, "O5": -0.09, "O1": -0.08}, "with_spin_orbit": {"sizes_of_spin_moments_μB": {"Np": {"from": 1.78, "to": 2.46}, "Cm": 6.19}, "net_spin_moment_μB_per_formula_unit": 11.58}, "without_it_on_the_same_k_points": {"sizes_of_spin_moments_μB": {"Np": {"from": 1.9, "to": 2.59}, "Cm": 6.38}, "net_spin_moment_μB_per_formula_unit": 12.0}, "list_of_orders_from_another_structure_or_filling": [{"order": "parallel spins", "energy_meV_per_magnetic_atom": 0}, {"order": "spins opposed in 1/6 of the Cm–Np pairs at 3.82 Å and 1/6 of the Np–Np pairs at 3.82 Å", "energy_meV_per_magnetic_atom": 5.8}, {"order": "Cm opposed to Np (spins opposed in all of the Cm–Np pairs at 3.82 Å and none of the Np–Np pairs at 3.82 Å)", "energy_meV_per_magnetic_atom": 16.6}]}, "ground_state": {"method": "r²SCAN+U", "program": "dft", "energy_above_hull_meV_per_atom": 17}, "notes_on_the_results": {"notes": ["By their coarse meshes of k-points, the list's energies can be several meV off.", "The runs in the list of orders had another structure, spin state or filling of the orbitals than the ground state, so their energies don't measure the coupling of its spins.", "The crystal's relaxation began in space group P-3m1 with 9 atoms in the primitive cell, and didn't keep that symmetry.", "This is the lowest state found from 13 collinear starts. The list's distances and energies, per Np or Cm atom, are from rougher runs with fewer k-points, on the structure to which parallel spins first relaxed. With the two compared states relaxed and with the full k-points, the best other state lies 1.0 meV per Np or Cm atom higher. The best other state turns over less often than the simplest orders do, as with two layers up and two down, or unevenly, as with one spin in four. Against parallel spins, the lowest of the simplest lies at +10.3 meV per Np or Cm atom with the full k-points. The list leaves out further states, from +17.9 up.", "Parallel spins gain 64 meV per Np or Cm atom on leaving the crystal's symmetry, under which the electrons share a degenerate level's orbitals equally. That comes from filling some of those orbitals rather than others, together with the distortion, and mostly from the filling if the atoms hardly move.", "The electrons with a U may settle in several states, and the search for others didn't end, so a lower one may have been missed. The orbitals with a U have less symmetry than the starting structure, and the atoms were free to follow. A run that starts from free atoms' orbitals, with high parallel spins, ends instead in a metal. Before DFT's relaxation, which may have begun from a structure that a learned potential had relaxed, that lies 5 meV per atom above the lowest state that a search of the orbitals finds."]}}